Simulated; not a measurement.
{"formula": "Pd5CuAg4", "space_group": "P4/mmm", "property": "plasma frequency and Fermi velocity", "method": {"name": "r²SCAN", "program": "The DFT code and BoltzTraP2 26.3.1", "known_error": "In our tests on 28 metals, its plasma frequencies missed the measured ones by 13% in the median and were mostly too high, most of all in the magnets Fe and FeSn, at 1.7 and 2.6 times the measured."}, "notes": ["BoltzTraP2 interpolated the bands from 364 irreducible k-points. The sums over the Fermi surface are at 300 K, without spin–orbit coupling. The plasma frequency is Drude's, unscreened. All electrons are taken to have one mean free path λ, which isn't calculated. Correlations that make electrons heavier are left out."], "structure": {"cell": {"a": 2.816, "c": 19.476}, "sites": [["Pd", "1a", 0, 0, 0], ["Pd", "2g", 0, 0, 0.207], ["Pd", "2g", 0, 0, 0.4145], ["Cu", "1d", 0.5, 0.5, 0.5], ["Ag", "2h", 0.5, 0.5, 0.1035], ["Ag", "2h", 0.5, 0.5, 0.3105]], "relaxed_in": "r²SCAN", "starting_structure": "a calculated one from the Alexandria database"}, "values": {"plasma_frequency_eV": 6.7, "rms_fermi_velocity_1e5_m_per_s": 8.23, "resistivity_times_mean_free_path_1e-16_ohm_m2": 9.77, "lowest_plasma_frequency_eV": 6.01, "highest_plasma_frequency_eV": 7.02, "resistivity_times_mean_free_path_along_best_axis_1e-16_ohm_m2": 8.39, "resistivity_times_mean_free_path_along_worst_axis_1e-16_ohm_m2": 14.5}, "ground_state": {"method": "r²SCAN", "program": "dft", "energy_above_hull_meV_per_atom": 15, "magnetic_order": "none"}, "notes_on_the_results": {"notes": ["The plasma frequency is 7.02 eV in the ab plane and 6.01 along c, with a root mean square of 6.70. On their own k-mesh, these sums have 0.39 states per eV and atom at the Fermi level.", "The resistivity times λ is 8.39 × 10⁻¹⁶ Ω m² in the ab plane and 14.5 along c, with a harmonic mean of 9.77."]}, "run_times": {"this_property": ["r²SCAN single point with band energies (10 atoms, 288 k-points, bands at 70 k-points): 35 s on 4 vCPUs (Intel Xeon).", "r²SCAN single point with band energies, 4 runs (10 atoms, 288 k-points): from 12 s (bands at 161 k-points) to 22 s (bands at 320 k-points) on 16 vCPUs, summing to 61 s.", "BoltzTraP2, band interpolation and Boltzmann transport, 3 runs (10 atoms, 13 bands): from 20 s (364 irreducible k-points) to 26 s (161 irreducible k-points) on 4 vCPUs (AMD EPYC), summing to 72 s.", "Together these used 23 vCPU-minutes."]}}